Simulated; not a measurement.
{"formula": "ZnSc2S4", "space_group": "Fd-3m", "property": "shifts of the vibrations at Γ with pressure", "method": {"name": "harmonic modes at Γ, from force constants by perturbation theory in r²SCAN, in cells with 2% less and more volume, with the shape and atoms relaxed", "program": "The DFT code, with our own scripts for the modes and their slopes", "known_error": "In our tests on 14 insulators without moments, half of 62 measured slopes, all under 10 cm⁻¹ per GPa, were met within 0.4, and nine in ten within 1.1."}, "notes": ["A Grüneisen parameter is −d ln ν/d ln V, and a slope is that times the frequency over the bulk modulus, both at zero pressure and 0 K.", "In our tests, two codes' Grüneisen parameters differed by up to 0.15 for lines above 170 cm⁻¹, and mostly by up to 0.4 for those from 90 to 150, and none under 90 was compared. For a line near 90 cm⁻¹ that pressure softens fast, they were −5.9 and −4.4.", "Polar modes are taken at their transverse frequencies."], "caution": "The crystal's structure or ground state is in some doubt; see the notes after the results.", "values": {"highest_mode_slope_cm-1_per_GPa": 7.5, "highest_mode_gruneisen_parameter": 1.63, "least_gruneisen_parameter_of_modes_from_50_cm-1": -0.6, "modes": [{"frequency_cm-1": 101, "symmetry": "T2u", "allowed_in": "neither Raman nor infrared", "gruneisen_parameter": -0.6, "slope_cm-1_per_GPa": -0.8, "kinetic_energy_and_motion": "Sc 62%, S 38%"}, {"frequency_cm-1": 114, "symmetry": "T1u", "allowed_in": "infrared", "gruneisen_parameter": 0.3, "slope_cm-1_per_GPa": 0.5, "kinetic_energy_and_motion": "Zn 50%, S 26%, Sc 24%"}, {"frequency_cm-1": 131, "symmetry": "T2g", "allowed_in": "Raman", "gruneisen_parameter": 1.2, "slope_cm-1_per_GPa": 1.9, "kinetic_energy_and_motion": "Zn 91%"}, {"frequency_cm-1": 156, "symmetry": "Eu", "allowed_in": "neither Raman nor infrared", "gruneisen_parameter": 0.2, "slope_cm-1_per_GPa": 0.4, "kinetic_energy_and_motion": "Sc 78%, S 22%"}, {"frequency_cm-1": 209, "symmetry": "T1g", "allowed_in": "neither Raman nor infrared", "gruneisen_parameter": 1.11, "slope_cm-1_per_GPa": 2.8, "kinetic_energy_and_motion": "S 100%"}, {"frequency_cm-1": 214, "symmetry": "Eg", "allowed_in": "Raman", "gruneisen_parameter": 1.04, "slope_cm-1_per_GPa": 2.7, "kinetic_energy_and_motion": "S 100%"}, {"frequency_cm-1": 236, "symmetry": "T1u", "allowed_in": "infrared", "gruneisen_parameter": 1.72, "slope_cm-1_per_GPa": 4.9, "kinetic_energy_and_motion": "Sc 57%, S 43%"}, {"frequency_cm-1": 242, "symmetry": "T1u", "allowed_in": "infrared", "gruneisen_parameter": 1.98, "slope_cm-1_per_GPa": 5.8, "kinetic_energy_and_motion": "S 42%, Sc 31%, Zn 27%; stretches Zn–S"}, {"frequency_cm-1": 245, "symmetry": "T2u", "allowed_in": "neither Raman nor infrared", "gruneisen_parameter": 1.88, "slope_cm-1_per_GPa": 5.6, "kinetic_energy_and_motion": "S 62%, Sc 38%"}, {"frequency_cm-1": 264, "symmetry": "T2g", "allowed_in": "Raman", "gruneisen_parameter": 1.51, "slope_cm-1_per_GPa": 4.8, "kinetic_energy_and_motion": "S 95%"}, {"frequency_cm-1": 274, "symmetry": "Eu", "allowed_in": "neither Raman nor infrared", "gruneisen_parameter": 1.75, "slope_cm-1_per_GPa": 5.8, "kinetic_energy_and_motion": "S 78%, Sc 22%"}, {"frequency_cm-1": 293, "symmetry": "A2u", "allowed_in": "neither Raman nor infrared", "gruneisen_parameter": 0.81, "slope_cm-1_per_GPa": 2.9, "kinetic_energy_and_motion": "Sc 55%, S 45%"}, {"frequency_cm-1": 316, "symmetry": "T2g", "allowed_in": "Raman", "gruneisen_parameter": 1.7, "slope_cm-1_per_GPa": 6.5, "kinetic_energy_and_motion": "S 96%; stretches Zn–S"}, {"frequency_cm-1": 346, "symmetry": "T1u", "allowed_in": "infrared", "gruneisen_parameter": 1.52, "slope_cm-1_per_GPa": 6.4, "kinetic_energy_and_motion": "Sc 57%, S 43%"}, {"frequency_cm-1": 367, "symmetry": "A1g", "allowed_in": "Raman", "gruneisen_parameter": 1.46, "slope_cm-1_per_GPa": 6.5, "kinetic_energy_and_motion": "S 100%; stretches Zn–S"}, {"frequency_cm-1": 379, "symmetry": "A2u", "allowed_in": "neither Raman nor infrared", "gruneisen_parameter": 1.63, "slope_cm-1_per_GPa": 7.5, "kinetic_energy_and_motion": "S 55%, Sc 45%"}], "bulk_modulus_GPa": 82}, "structure": {"origin_choice": 2, "cell": {"a": 10.491}, "sites": [["Zn", "8a", 0.125, 0.125, 0.125], ["Sc", "16d", 0.5, 0.5, 0.5], ["S", "32e", 0.2545, 0.2545, 0.2545]], "relaxed_in": "r²SCAN", "starting_structure": "a calculated one from the Materials Project"}, "ground_state": {"method": "r²SCAN", "program": "dft", "energy_above_hull_meV_per_atom": 3, "magnetic_order": "none"}, "notes_on_the_results": {"notes": ["A separate calculation of its harmonic spectrum, by frozen waves, found no imaginary mode at its own wavevectors.", "The remaining notes are on the crystal's structure and ground state.", "Learned potentials relaxed some other structures of this formula and put them higher, and DFT didn't calculate them, so one may still be lower.", "At its size, the gap in r²SCAN is typically 20 to 40% too narrow, by our tests, and can be under half the real one."]}, "run_times": {"this_property": ["r²SCAN relaxation in a fixed cell, 3 runs (14 atoms, 5×5×5 k-mesh): from 10 s (1 step) to 19 s (3 steps) on 4 vCPUs (AMD EPYC), summing to 44 s.", "r²SCAN DFPT Γ-point phonons with their ground state, 3 runs (14 atoms, 5×5×5 k-mesh): 33 to 37 s each on 16 vCPUs (AMD EPYC), summing to 1.8 min.", "Together these used 31 vCPU-minutes."]}}